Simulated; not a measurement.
{"formula": "Sr3Ti2O7", "space_group": "I4/mmm", "property": "core-level shift in X-ray photoemission", "of": {"line": "O 1s", "reference": "IrO₂, in space group 136"}, "method": {"name": "r²SCAN without spin–orbit coupling, with a core electron taken out of one atom in a supercell of 108 atoms, and the valence electrons relaxed (ΔSCF). Our own script subtracts the reference crystal's result", "program": "VASP 6.6.1, with our DFT code and pydefect 0.10.1 for a charged supercell's images", "known_error": "In our tests on 16 lines of oxides with a gap, 11 shifts were 0.4 to 1.5 eV above the measured ones, by 1.1 on average, and the others, which were Ti's and those of the narrow-gap Bi₂O₂Se, were up to 0.8 below them."}, "notes": ["The hole leaves the supercell charged. The screening part includes a correction of +0.38 eV for its periodic images, with the electrons' permittivity of 4.8 to 5.0 that our DFT code gives in r²SCAN.", "Counted from the valence band's top, as the known error's measurements of such crystals are too, a shift tells as much of that top as of the atom's charge. Counted from the Fermi level, as most spectra are, the line would lie higher by up to that top's real distance from the conduction band. The top is r²SCAN's, whose error differs between kinds of state, so a small shift between two crystals with unlike tops may be the functional's.", "The sites of O are numbered as the structure lists them, and a value without a site is the mean over its atoms.", "A positive shift is a higher binding energy than the reference's. The initial-state part is from the level's depth in the ground state, and the screening part is positive where the hole is screened less well than in the reference. Satellites, vibrations and surfaces are left out.", "The level's depth is from the crystal's own cell, and the screening part from two runs of the supercell with the same settings, with the hole and without. There the hole's atom is a species of its own, and the others may have softer PAW files.", "The reference was calculated at its measured structure.", "The remaining notes are on the crystal's structure and ground state.", "The gap in r²SCAN is typically 20 to 30% too narrow, by our tests."], "structure": {"cell": {"a": 3.902, "c": 20.343}, "sites": [["Sr", "2a", 0, 0, 0], ["Sr", "4e", 0, 0, 0.1843], ["Ti", "4e", 0, 0, 0.4024], ["O", "2b", 0, 0, 0.5], ["O", "4e", 0, 0, 0.3064], ["O", "8g", 0, 0.5, 0.0961]], "relaxed_in": "r²SCAN", "starting_structure": "a measured one from the Crystallography Open Database"}, "values": {"binding_energy_from_the_valence_band_top_eV": 527.68, "binding_energy_shift_eV": -2.32, "initial_state_part_eV": -3.55, "screening_part_eV": 1.24, "binding_energy_from_the_valence_band_top_by_site_eV": {"O1": 527.45, "O2": 527.46, "O3": 527.86}, "binding_energy_shift_by_site_eV": {"O1": -2.55, "O2": -2.54, "O3": -2.14}, "initial_state_part_by_site_eV": {"O1": -3.74, "O2": -3.72, "O3": -3.42}, "screening_part_by_site_eV": {"O1": 1.19, "O2": 1.19, "O3": 1.28}, "counted_from": "the valence band's top", "reference_counted_from": "the Fermi level"}, "ground_state": {"method": "r²SCAN", "program": "our DFT code", "energy_above_hull_meV_per_atom": 0, "magnetic_order": "none"}, "run_times": {"this_property": ["Our DFT code, r²SCAN DFPT permittivity and Born charges with their ground state (12 atoms, 128 k-points, further k-points of its own for the field's response): 9 s on 16 vCPUs (AMD EPYC).", "pydefect, image-charge correction: 2 s on 4 vCPUs (AMD EPYC).", "Its runs, timed or not, include those on its reference."]}}